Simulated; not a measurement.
{"formula": "ZrTiSn", "space_group": "P4/nmm", "property": "relaxed structure and formation energy", "method": {"name": "r²SCAN", "program": "dft", "known_error": "On alloys and other crystals with few anions or none in our tests, it missed measured formation enthalpies by 0.05 eV per atom and volumes by 1.5% on average. Its competing phases and elements may have used any of our builds. Put on one zero, their energies agreed within 0.13 meV per atom in nine of ten, but about one magnetic run in fifty ended in another state."}, "notes": ["A learned potential took the relaxation's first steps, and DFT finished it. No distortion of lower symmetry was looked for, except any that an order of spins or orbitals brings, so the crystal may be unstable against one.", "The values with spin–orbit coupling rest on a further run, with no atom moved and the spins started along c. All the others leave it out.", "The hull is built from a list of measured and predicted phases of these elements, in the same method. Most of those were relaxed by a learned potential and then loosely by DFT, which in a few left the potential's cell as it was.", "In our tests the cohesive energies of 22 transition metals missed by 0.4 eV per atom on average, and a compound carries its elements' errors in proportion.", "The states at the Fermi level are averaged over about 0.1 eV.", "r²SCAN puts grey tin, the reference for Sn, about 0.1 eV per atom too far below white tin, the metal (against the real difference in Mehl et al., arXiv:2010.07168). So a metal's formation energy can be about 0.1 eV too high for each Sn atom, as our fit to measured intermetallics also finds, with a wide scatter. That changes its energy above the hull only where elemental Sn is a competing phase.", "r²SCAN can give a metal moments that are too large, or that the real one lacks, and can choose the wrong order."], "caution": "Some of these results are doubtful; see the notes after them.", "values": {"formation_energy_eV_per_atom": -0.531, "energy_above_hull_meV_per_atom": 0, "cohesive_energy_eV_per_atom": 5.08, "band_gap_eV": 0.0, "states_at_fermi_level_per_eV_per_atom": 0.54, "unenhanced_sommerfeld_coefficient_mJ_per_K2_per_mol_of_atoms": 1.26, "density_g_per_cm3": 6.76, "volume_Å3_per_atom": 21.11, "magnetic_order": "ferromagnetic", "kind_of_order_is_decided_in_this_method": false, "net_moment_μB_per_formula_unit": 1.05, "formation_energy_with_spin_orbit_eV_per_atom": -0.533, "band_gap_with_spin_orbit_eV": 0.0, "states_at_fermi_level_with_spin_orbit_per_eV_per_atom": 0.54, "dimensions_of_bonding": 3, "is_polar": false, "nearest_neighbours_Å": {"Ti–Ti": 2.85, "Ti–Sn": 2.87, "Zr–Sn": 2.95}, "neighbours": {"Zr": "5 Sn (4 at 2.95 and 1 at 2.96 Å), 4 Ti at 3.44 Å and 4 Zr at 3.61 Å", "Ti": "4 Ti at 2.85 Å, 4 Sn at 2.87 Å and 4 Zr at 3.44 Å [distorted cuboctahedron]", "Sn": "4 Ti at 2.87 Å and 5 Zr (4 at 2.95 and 1 at 2.96 Å)"}, "lowest_mixture_of_other_formulas": [{"formula": "Zr3Ti2Sn3", "space_group": "P6_3/mcm", "share_of_atoms": 0.667, "formation_energy_eV_per_atom": -0.59, "structure_is_by_analogy": true}, {"formula": "ZrTi2Sn", "space_group": "Cmcm", "share_of_atoms": 0.333, "formation_energy_eV_per_atom": -0.413, "structure_is_by_analogy": true}], "energy_above_that_mixture_meV_per_atom": 0}, "structure": {"origin_choice": 2, "cell": {"a": 4.033, "c": 7.787}, "sites": [["Zr", "2c", 0.25, 0.25, 0.358], ["Ti", "2a", 0.75, 0.25, 0], ["Sn", "2c", 0.25, 0.25, 0.7383]], "relaxed_in": "r²SCAN", "before_relaxation": {"source": "a calculated one from the Alexandria database", "space_group": "P4/nmm", "origin_choice": 2, "cell": {"a": 4.035, "c": 7.781}, "sites": [["Zr", "2c", 0.25, 0.25, 0.3548], ["Ti", "2a", 0.75, 0.25, 0], ["Sn", "2c", 0.25, 0.25, 0.7376]]}}, "notes_on_the_results": {"notes": ["The formation energy is relative to ω-Zr (lower in r²SCAN than its usual form), ω-Ti (lower in r²SCAN than its usual form) and grey Sn.", "Learned potentials relaxed some other structures of this formula and put them higher, and DFT didn't calculate them, so one may still be lower.", "The magnetic order is undecided, since the lowest states are too close to rank with confidence.", "A non-collinear magnetic order, of which none was calculated, is likely to be lower."]}, "run_times": {"relaxation_and_ground_state": ["The learned potential PET-MAD, first guess at the structure, which DFT may not use (6 atoms): 10 s on 4 vCPUs (AMD EPYC).", "r²SCAN single point, 10 runs: from 6 s (6 atoms, 384 k-points, light settings) to 35 s (6 atoms, 864 k-points, spin-polarised) on 4 vCPUs, summing to 2.6 min.", "r²SCAN single point, 9 runs (spin-polarised): from 7 s (12 atoms, 200 k-points, light settings) to 52 s (24 atoms, 216 k-points) on 16 vCPUs, summing to 4.0 min.", "r²SCAN relaxation, 3 runs (spin-polarised): from 9 s (6 atoms, 294 k-points, 7 steps) to 86 s (24 atoms, 80 k-points, 5 steps) on 16 vCPUs, summing to 2.4 min.", "r²SCAN single point, 2 runs (spin-polarised, light settings): 80 s (6 atoms, 384 k-points) and 86 s (12 atoms, 196 k-points) on 4 vCPUs.", "r²SCAN single point with band energies (6 atoms, 864 k-points, bands at 160 k-points, spin-polarised): 9 s on 16 vCPUs (AMD EPYC).", "r²SCAN single point with density of states (6 atoms, 144 k-points, 1,152-point k-mesh for the density of states, spin-polarised): 14 s on 4 vCPUs (AMD EPYC).", "r²SCAN+SOC single point with density of states (6 atoms, 144 k-points, 1,152-point k-mesh for the density of states): 56 s on 16 vCPUs (Intel Xeon).", "Together these used 2.4 vCPU-hours."]}}